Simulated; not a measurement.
{"formula": "C8H12Ag2N4O6S", "space_group": "C2/c", "property": "relaxed structure and formation energy", "method": {"name": "r²SCAN+rVV10", "program": "dft", "known_error": "On molecular and organic crystals with hydrogen in our tests, none with a Hubbard U, it put 14 formation energies 0.1 eV per atom below their measured enthalpies, and made volumes 5% too small, on average. Its competing phases and elements may have used any of our builds. Put on one zero, their energies agreed within 0.13 meV per atom in nine of ten, but about one magnetic run in fifty ended in another state."}, "notes": ["The hull is built from a list of measured and predicted phases of these elements, in the same method. Most of those were relaxed by a learned potential and then loosely by DFT, which in a few left the potential's cell as it was.", "In our tests the cohesive energies of 22 transition metals missed by 0.4 eV per atom on average, and a compound carries its elements' errors in proportion.", "The formation energy leaves out zero-point energy, which matters with so much hydrogen.", "An organic compound can lie far above the hull and still keep, since its bonds change only over high barriers.", "The groups are judged by their atoms' distances, and leave out bonds to metals.", "A label such as C1 counts that element's sites, in the structure's order.", "The formation energy is relative to fcc Ag, graphite, O₂ molecules, N₂ molecules, H₂ molecules and orthorhombic S₈.", "Our list of phases has no other structure of this formula, so none was compared.", "r²SCAN+rVV10 puts Cu's and Ag's filled d levels too high, so such a compound's gap is typically 0.6 to 1.1 eV too narrow, and can close."], "values": {"formation_energy_eV_per_atom": -0.387, "energy_above_hull_meV_per_atom": 245, "cohesive_energy_eV_per_atom": 4.49, "band_gap_eV": 1.45, "gap_is_direct": false, "least_direct_gap_eV": 1.59, "density_g_per_cm3": 2.64, "volume_Å3_per_atom": 9.69, "magnetic_order": "none", "covalent_groups_of_non_metals_per_formula_unit": {"C4H4N2": 2, "SO4": 1, "H2O": 2}, "dimensions_of_bonding": 1, "is_polar": false, "nearest_neighbours_Å": {"O–H": 0.98, "C–H": 1.08, "C–N": 1.34, "O–S": 1.49, "Ag–N": 2.16}, "neighbours": {"Ag": "2 N at 2.16 and 2.17 Å (171° apart), 3 O (1 at 2.69, 1 at 2.71 and 1 at 2.92 Å) and 1 Ag at 3.09 Å [1 more O at 3.21 Å]", "C1, C2, C3 and C4": "1 H at 1.08 Å, 1 N at 1.34 Å and 1 C at 1.38 to 1.39 Å (N–C–C 121°)", "O1 and O2": "1 S at 1.49 Å and 1 Ag at 2.69 to 2.71 Å (S–O–Ag 99°)", "O3": "2 H at 0.98 Å (107° apart)", "N1 and N2": "2 C at 1.34 Å (118° apart) and 1 Ag at 2.16 to 2.17 Å", "H1, H2, H4 and H6": "1 C at 1.08 Å", "H3 and H5": "1 O at 0.98 Å, facing 1 O at 1.76 to 1.80 Å (O–H···O 168 to 169°)", "S": "4 O at 1.49 Å"}, "shortest_distances_of_other_pairs_Å": {"Ag–C": 3.04}, "lowest_mixture_of_other_formulas": [{"formula": "NH4HCO3", "space_group": "Pccn", "share_of_atoms": 0.455, "formation_energy_eV_per_atom": -0.965, "structure_is_from": "the Materials Project"}, {"formula": "NH4CH2O2N", "space_group": "Ibam", "share_of_atoms": 0.25, "formation_energy_eV_per_atom": -0.731, "structure_is_from": "the Materials Project"}, {"formula": "C", "share_of_atoms": 0.174}, {"formula": "Ag2S", "space_group": "P2_1/c", "share_of_atoms": 0.091, "formation_energy_eV_per_atom": -0.107, "structure_is_from": "the Materials Project"}, {"formula": "N2", "space_group": "P4_2/mnm", "share_of_atoms": 0.03, "formation_energy_eV_per_atom": -0.047, "structure_is_from": "the Materials Project"}], "energy_above_that_mixture_meV_per_atom": 245}, "structure": {"cell": {"a": 11.177, "b": 8.682, "c": 13.687, "beta": 105.69}, "sites": [["Ag", "8f", 0.0829, 0.1418, 0.4987], ["C", "8f", 0.1026, 0.319, 0.9129], ["C", "8f", 0.113, 0.395, 0.0753], ["C", "8f", 0.201, 0.4155, 0.912], ["C", "8f", 0.2106, 0.4926, 0.0741], ["O", "8f", 0.0597, 0.0657, 0.1872], ["O", "8f", 0.0952, 0.2624, 0.3188], ["O", "8f", 0.1719, 0.7837, 0.2144], ["N", "8f", 0.0595, 0.3078, 0.9948], ["N", "8f", 0.2446, 0.0015, 0.507], ["H", "8f", 0.0589, 0.2493, 0.8475], ["H", "8f", 0.0768, 0.3866, 0.141], ["H", "8f", 0.1396, 0.1113, 0.7119], ["H", "8f", 0.2381, 0.4197, 0.8468], ["H", "8f", 0.2561, 0.2092, 0.7066], ["H", "8f", 0.2542, 0.4364, 0.6389], ["S", "4e", 0, 0.1635, 0.25]], "relaxed_in": "r²SCAN+rVV10", "before_relaxation": {"source": "a measured one from the Crystallography Open Database", "space_group": "C2/c", "cell": {"a": 11.083, "b": 9.081, "c": 13.803, "beta": 103.24}, "sites": [["Ag", "8f", 0.0869, 0.1492, 0.4943], ["C", "8f", 0.104, 0.3285, 0.9167], ["C", "8f", 0.1108, 0.3901, 0.0787], ["C", "8f", 0.2014, 0.4237, 0.9164], ["C", "8f", 0.2078, 0.4856, 0.078], ["O", "8f", 0.0561, 0.0541, 0.1838], ["O", "8f", 0.0958, 0.2411, 0.3125], ["O", "8f", 0.1624, 0.7775, 0.2105], ["N", "8f", 0.0587, 0.3105, 0.9984], ["N", "8f", 0.2461, 0.0022, 0.5031], ["H", "8f", 0.0684, 0.2747, 0.8581], ["H", "8f", 0.0804, 0.3809, 0.1374], ["H", "8f", 0.1359, 0.1346, 0.701], ["H", "8f", 0.2317, 0.4334, 0.8577], ["H", "8f", 0.2356, 0.2259, 0.7012], ["H", "8f", 0.2426, 0.4593, 0.6362], ["S", "4e", 0, 0.1467, 0.25]]}}, "measured": ["Measured at 173 K: a = 11.083 Å, b = 9.081 Å, c = 13.803 Å and β = 103.24° (Sun et al., Chemical communications (Cambridge, England), 2010; COD 7112972). The relaxed volume is 5.4% smaller. In the measured cell, the relaxed fractional coordinates put every atom but H within 0.22 Å of its measured place, and every H within 0.28 Å. A measured place of H is often rough, above all where it was found with X-rays, which hardly see H and put it too near the atom that it is bonded to."], "notes_on_the_results": {"notes": ["DFT reaches this structure both by itself and after a learned potential has taken the relaxation's first steps. No distortion of lower symmetry was looked for, except any that an order of spins or orbitals brings, so the crystal may be unstable against one.", "Its volume ends 5% smaller than in the measured structure from which it began. The calculation leaves out thermal and zero-point expansion.", "Through its 3 O and 2 N, Ag shares an edge with 1 S. Through its 4 O, S shares edges with 2 Ag. That count leaves out C.", "The strongest bonds, judged by their lengths, form chains and separate SO₄ and H₂O groups, and the shortest contact between those is O–H at 1.76 Å. Between atoms other than H it is Ag–O at 2.69 Å.", "No moments survive from a start with parallel spins.", "The band gap is indirect, from Γ to the zone-boundary point k = (0.5, 0.5, −0.5). The least direct gap lies at a point near k = (0.29, 0.26, −0.18). Here k is in the reciprocal axes of the conventional cell."]}, "run_times": {"relaxation_and_ground_state": ["The learned potential PET-MAD, first guess at the structure, which DFT may not use (66 atoms): 29 s on 4 vCPUs (AMD EPYC).", "r²SCAN+rVV10 single point, 2 runs (66 atoms, 16 k-points, spin-polarised): 15 to 16 s each on 16 vCPUs (AMD EPYC).", "r²SCAN+rVV10 relaxation, 4 runs (66 atoms): from 19 s (9 k-points, 9 steps) to 40 s (16 k-points, 12 steps) on 16 vCPUs (AMD EPYC), summing to 1.8 min.", "r²SCAN+rVV10 single point with band energies, 3 runs (66 atoms, 16 k-points): from 15 s (bands at 17 k-points) to 28 s (bands at 52 k-points) on 16 vCPUs (AMD EPYC), summing to 70 s.", "Together these used 57 vCPU-minutes."]}}